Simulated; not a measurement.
{"formula": "BaPtO3", "space_group": "C2/m", "property": "relaxed structure and formation energy", "method": {"name": "r²SCAN", "program": "our DFT code", "known_error": "On oxides and halides in our tests, it missed measured formation enthalpies by 0.07 eV per atom and volumes by 1% on average. Its competing phases and elements may have used any of our builds. Put on one zero, their energies agreed within 0.13 meV per atom in nine of ten, but about one magnetic run in fifty ended in another state."}, "notes": ["A learned potential took the relaxation's first steps, and DFT finished it. No distortion of lower symmetry was looked for, except any that an order of spins or orbitals brings, so the crystal may be unstable against one.", "The values with spin–orbit coupling rest on a further run, with no atom moved. All the others leave it out. In our tests on six compounds, our DFT code and VASP differed by 0.01 eV per atom on average in the coupling's effect on the formation energy.", "The hull is built from a list of measured and predicted phases of these elements, in the same method. Most of those were relaxed by a learned potential and then loosely by DFT, which in a few left the potential's cell as it was.", "In our tests the cohesive energies of 22 transition metals missed by 0.4 eV per atom on average, and a compound carries its elements' errors in proportion.", "A label such as Pt1 counts that element's sites, in the structure's order.", "The formation energy is relative to bcc Ba, fcc Pt and O₂ molecules.", "In our tests on compounds of Rh, Ir, Pd, Pt or Au with oxygen or a halogen, the gap in r²SCAN was typically 30 to 50% narrower than HSE06's, which may itself be too wide.", "With spin–orbit coupling a gap in r²SCAN is usually too narrow, so it needn't be nearer the real one than the gap without."], "values": {"formation_energy_eV_per_atom": -1.714, "energy_above_hull_meV_per_atom": 24, "cohesive_energy_eV_per_atom": 4.96, "band_gap_eV": 2.22, "gap_is_direct": false, "least_direct_gap_eV": 2.39, "density_g_per_cm3": 8.2, "volume_Å3_per_atom": 15.4, "magnetic_order": "none", "formation_energy_with_spin_orbit_eV_per_atom": -1.729, "band_gap_with_spin_orbit_eV": 2.08, "least_direct_gap_with_spin_orbit_eV": 2.25, "dimensions_of_bonding": 3, "is_polar": false, "nearest_neighbours_Å": {"Pt–O": 2.03, "Ba–O": 2.75}, "neighbours": {"Ba": "9 O at 2.75 to 2.91 Å", "Pt1": "6 O (2 at 2.03 and 4 at 2.04 Å) [PtO₆ octahedron, angles 78 to 102°]", "Pt2": "6 O (4 at 2.03 and 2 at 2.04 Å) [PtO₆ octahedron, angles 79 to 101°]", "O1": "2 Pt at 2.03 and 2.04 Å (86° apart) and 3 Ba (1 at 2.75 and 2 at 2.88 Å)", "O2": "2 Pt at 2.03 and 2.04 Å (86° apart) and 3 Ba (1 at 2.87, 1 at 2.89 and 1 at 2.91 Å)"}, "shortest_distances_of_other_pairs_Å": {"Pt–Pt": 2.77, "Ba–Pt": 3.32, "Ba–Ba": 3.78}, "lowest_mixture_of_other_formulas": [{"formula": "Ba2Pt3O8", "space_group": "C2/m", "share_of_atoms": 0.565, "formation_energy_eV_per_atom": -1.445, "structure_is_from": "Alexandria"}, {"formula": "Ba4Pt3O9", "space_group": "P1", "share_of_atoms": 0.278, "formation_energy_eV_per_atom": -1.93, "structure_is_from": "the Materials Project"}, {"formula": "Ba5Pt2O9(O2)", "space_group": "C2/c", "share_of_atoms": 0.157, "formation_energy_eV_per_atom": -1.984, "structure_is_by_analogy": true}], "energy_above_that_mixture_meV_per_atom": -49}, "structure": {"cell": {"a": 10.056, "b": 5.668, "c": 5.547, "beta": 103.01}, "sites": [["Ba", "4i", 0.3301, 0, 0.2693], ["Pt", "2a", 0, 0, 0], ["Pt", "2c", 0, 0, 0.5], ["O", "4i", 0.1521, 0, 0.8133], ["O", "8j", 0.0766, 0.227, 0.2836]], "relaxed_in": "r²SCAN", "before_relaxation": {"source": "a calculated one from the Open Quantum Materials Database", "space_group": "C2/m", "cell": {"a": 9.945, "b": 5.652, "c": 5.58, "beta": 101.53}, "sites": [["Ba", "4i", 0.3316, 0, 0.2621], ["Pt", "2a", 0, 0, 0], ["Pt", "2c", 0, 0, 0.5], ["O", "4i", 0.1548, 0, 0.8075], ["O", "8j", 0.078, 0.2306, 0.2801]]}}, "notes_on_the_results": {"notes": ["Through its 9 O, Ba shares faces with 1 Ba and 3 Pt, edges with 4 Ba and 3 Pt, and corners with 6 Ba and 3 Pt. Through its 6 O, Pt1 shares faces with 2 Ba and 2 Pt, edges with 4 Ba, and corners with 4 Ba. Through its 6 O, Pt2 shares faces with 4 Ba and 2 Pt, edges with 2 Ba, and corners with 2 Ba.", "The crystal lies 24 meV per atom above another structure of this formula, one built by analogy with a form of BaMnO₃, in space group P6_3cm. That structure has a formation energy of −1.738 eV per atom and 15.5 Å³ per atom, and is listed with 30 atoms in its primitive cell. On its own mesh of k-points, that structure's gap is 2.4 eV in r²SCAN.", "No moments survive from a start with parallel spins.", "The band gap is indirect, from the zone-boundary point k = (0.5, 0.5, 0) to a point near k = (1, 0.34, −0.5). The least direct gap lies at the zone-boundary point k = (0.5, 0.5, 0). Here k is in the reciprocal axes of the conventional cell."]}, "run_times": {"relaxation_and_ground_state": ["The learned potential PET-MAD, first guess at the structure, which DFT may not use (10 atoms): 14 s on 4 vCPUs (Intel Xeon).", "Our DFT code, r²SCAN single point, 3 runs (10 atoms): from 6 s (48 k-points) to 20 s (300 k-points) on 4 vCPUs (AMD EPYC), summing to 39 s.", "Our DFT code, r²SCAN relaxation (10 atoms, 72 k-points, 6 steps): 15 s on 4 vCPUs (AMD EPYC).", "Our DFT code, r²SCAN single point with band energies, 2 runs (10 atoms, 72 k-points): 7 s (bands at 16 k-points) and 19 s (bands at 114 k-points) on 4 vCPUs (AMD EPYC).", "Our DFT code, r²SCAN+SOC single point with band energies, 2 runs (10 atoms, 48 k-points): 7 s (bands at 12 k-points) and 10 s (with a search for the band edges over many further k-points) on 16 vCPUs (AMD EPYC).", "Together these used 11 vCPU-minutes."]}}